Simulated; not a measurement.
{"formula": "Sr2PdAuAs2", "space_group": "P-6m2", "property": "phonon-limited electrical resistivity", "method": {"name": "Harmonic phonons and their coupling to the electrons by linear response in r²SCAN, without spin–orbit coupling, and then the Boltzmann equation, whose result our own script scales to the converged plasma energy", "program": "dft", "known_error": "In our tests it gave 0.35 to 1.6 times the measured resistivities of 37 compounds, and typically 0.85 times."}, "notes": ["The mesh of phonons stands for a supercell 13 Å wide. The electrons' smearing of 0.4 eV, with which the phonons were calculated, can hide a weak charge-density wave. For the sums over the Fermi surface, the phonons and their coupling were interpolated onto a much denser mesh.", "The resistivity that is given without an axis is the inverse of the conductivity's mean over directions, the mean free path is a mean too, and the plasma energy a root mean square.", "Spin–orbit coupling is left out, which may matter with Au.", "In our tests on 20 superconductors, λ in r²SCAN was typically 1.5 times the value inferred from experiment."], "caution": "Some of these results are doubtful; see the notes after them.", "values": {"resistivity_300K_microohm_cm": 19, "resistivity_by_axis_300K_microohm_cm": {"a": 13, "c": 4600}, "resistivity_rise_300K_percent_per_K": 0.35, "resistivity_77K_microohm_cm": 3.5, "resistivity_of_8nm_wire_along_best_of_three_axes_300K_microohm_cm": 25, "current_weighted_mean_free_path_300K_nm": 18, "drude_lifetime_300K_fs": 20, "electronic_thermal_conductivity_by_wiedemann_franz_300K_W_per_m_K": 38, "plasma_energy_eV": 3.6, "plasma_energy_by_axis_eV": {"a": 4.4, "c": 0.23}, "root_mean_square_fermi_speed_1e6_m_per_s": 0.79, "states_of_both_spins_at_fermi_level_per_eV_per_atom": 0.19, "electron_phonon_coupling_lambda": 0.24, "transport_electron_phonon_coupling": 0.22, "phonon_energy_below_which_half_of_the_transport_coupling_lies_meV": 12, "phonon_energy_below_which_half_of_the_resistivity_at_77K_lies_meV": 9.7}, "structure": {"cell": {"a": 4.375, "c": 8.783}, "sites": [["Sr", "2g", 0, 0, 0.2415], ["Pd", "1c", "1/3", "2/3", 0], ["Au", "1f", "2/3", "1/3", 0.5], ["As", "1d", "1/3", "2/3", 0.5], ["As", "1e", "2/3", "1/3", 0]], "relaxed_in": "r²SCAN", "starting_structure": "a calculated one from the Open Quantum Materials Database"}, "ground_state": {"method": "r²SCAN", "program": "dft", "energy_above_hull_meV_per_atom": 0, "magnetic_order": "none"}, "notes_on_the_results": {"notes": ["In μΩ cm, the resistivity is 1207 times the transport coupling, λ_tr, over the square of the plasma energy in eV, times 0.97 for how fully 300 K excites the phonons, and times 0.96 for the rest: the current favours the states that scatter least, and the bands change within kT of the Fermi level. The rise with temperature and the value at 77 K are by Ziman's formula, which at 77 K lay 10 to 80% above the full Boltzmann equation in our tests.", "The wire is a square one along a, the best of three directions at right angles, whose walls scatter every electron diffusely. Wires in other directions may differ: in our two tests on cubic metals, they gave up to 7% more in NiAl, and about twice as much in ReO₃.", "The mean free path isn't scaled to the converged plasma energy, and its convergence with the mesh for the Fermi surface wasn't checked. With an eighth of the points on the mesh for the Fermi surface, the resistivity comes out 2% lower, and the wire's differs by 1%. The full mesh's density of states is within 3% of the converged one. The phonons' own mesh wasn't refined. At q = (0.5, 0, 0) and q = (0.5, 0, 0.5) in the reciprocal axes of the cell that is given, where a distortion would double the primitive cell, the phonons are merely interpolated, so an instability there could be missed."]}, "run_times": {"this_property": ["r²SCAN single point, 2 runs (6 atoms): 10 s (81 k-points) and 23 s (726 k-points) on 4 vCPUs (Intel Xeon).", "r²SCAN relaxation (6 atoms, 405 k-points, 2 steps): 20 s on 4 vCPUs (Intel Xeon).", "r²SCAN DFPT electron–phonon coupling with its ground state, Boltzmann resistivity and Eliashberg equations (6 atoms, 486 k-points, 18-point q-mesh, 9,216-point fine k- and q-mesh): 7.4 min on 60 vCPUs (Intel Xeon).", "Together these used 7.4 vCPU-hours."]}}